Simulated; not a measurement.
{"formula": "Mn", "space_group": "Im-3m", "property": "magnetic ground state among collinear orders", "method": {"name": "r²SCAN", "program": "dft", "known_error": "On metals of V to Ni other than oxides and halides in our tests, it told rightly whether a magnet has a net moment or is an antiferromagnet in 82 of 96, made strong magnets' net moments 14% too large on average, and gave moments to 13 of 22 that have no magnetic order. Its competing phases and elements may have used any of our builds. Put on one zero, their energies agreed within 0.13 meV per atom in nine of ten, but about one magnetic run in fifty ended in another state."}, "notes": ["The moments are spins alone, and a site's is that within a sphere whose radius is about 0.4 of its atom's shortest bond.", "Plain r²SCAN's moments in the antiferromagnetic metals that we tested were about right where the measured ones are large, but 1 to 2 μB too high where those are about 2 μB or less. Plain r²SCAN also gives moments, small or large, to many metals that have no magnetic order.", "r²SCAN's large moments on Mn made several metals' volumes over 5% too large in our tests."], "caution": "Some of these results are doubtful; see the notes after them.", "values": {"magnetic_order": "antiferromagnetic", "kind_of_order_is_decided_in_this_method": true, "net_moment_μB_per_formula_unit": 0.0, "site_moments_μB": {"Mn": [3.83, -3.83]}, "list_of_orders": [{"order": "the ground state's order (spins opposed in 2/3 of the Mn–Mn pairs at 2.79 Å and none at 3.95 Å)", "energy_meV_per_magnetic_atom": -204}, {"order": "spins opposed in 2/3 of the Mn–Mn pairs at 2.79 Å and 1/3 at 3.95 Å", "energy_meV_per_magnetic_atom": -185}, {"order": "spins opposed in 7/12 of the Mn–Mn pairs at 2.79 Å and half at 3.95 Å", "energy_meV_per_magnetic_atom": -164}, {"order": "spins opposed in 1/3 of the Mn–Mn pairs at 2.79 Å and 1/3 at 3.95 Å", "energy_meV_per_magnetic_atom": -142}, {"order": "parallel spins", "energy_meV_per_magnetic_atom": 0}]}, "structure": {"cell": {"a": 3.102}, "sites": [["Mn", "2a", 0, 0, 0]], "relaxed_in": "r²SCAN", "starting_structure": "a calculated one from the Alexandria database"}, "ground_state": {"method": "r²SCAN", "program": "dft", "energy_above_hull_meV_per_atom": 0}, "notes_on_the_results": {"notes": ["By their coarse meshes of k-points, the list's energies can be several meV off.", "The crystal's relaxation began in space group Fm-3m with 1 atom in the primitive cell, and didn't keep that symmetry.", "Spins are opposed in all of the Mn–Mn pairs at 2.69 Å and in none at 3.10 Å. The spins form alternating (100) layers, 1.6 Å apart.", "This is the lowest state found from nine collinear starts. The list's distances and energies, per Mn, are from rougher runs with fewer k-points, on the structure relaxed from parallel spins. With the two compared states relaxed and with the full k-points, this state lies 259 meV per Mn below parallel spins. The list leaves out further states, from −110 up."]}}